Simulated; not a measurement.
{"formula": "HfZrAg4", "space_group": "P4/mmm", "property": "Bader charges", "method": {"name": "r²SCAN, with Bader's analysis of the density", "program": "our DFT code", "known_error": "In our tests on over 100 crystals, our DFT code's and VASP's mean charges of an element differed by 0.01 e in the median, and by about 0.3 e at most, in perchlorates, where our DFT code's match a calculation with all the electrons."}, "notes": ["A Bader charge is not an oxidation state: in a salt it's usually smaller, and in an alloy it also counts how the atoms share the space.", "Our own script averages the atoms' charges, and gives any maximum of the density on a bond between two like atoms of a non-metal or metalloid to those atoms.", "Electrons between the atoms, as in an electride, count as an atom's unless the density has a maximum there.", "The values leave out spin–orbit coupling."], "caution": "The crystal's structure or ground state is in some doubt; see the notes after the results.", "structure": {"cell": {"a": 3.519, "c": 9.035}, "sites": [["Hf", "1a", 0, 0, 0], ["Zr", "1d", 0.5, 0.5, 0.5], ["Ag", "2g", 0, 0, 0.3247], ["Ag", "2h", 0.5, 0.5, 0.1689]], "relaxed_in": "r²SCAN", "starting_structure": "a calculated one from the Open Quantum Materials Database"}, "values": {"mean_charges_e": {"Hf": 1.52, "Zr": 1.46, "Ag": -0.75}, "mean_basin_volumes_Å3": {"Hf": 15.2, "Zr": 15.6, "Ag": 20.3}}, "ground_state": {"method": "r²SCAN", "program": "our DFT code", "energy_above_hull_meV_per_atom": 62, "magnetic_order": "ferrimagnetic", "kind_of_order_is_decided_in_this_method": false}, "notes_on_the_results": {"notes": ["The remaining notes are on the crystal's structure and ground state.", "The magnetic order is undecided, since the lowest states are too close to rank with confidence. DFT often gives a metal weak moments that the real one lacks, so this one's may not be real."]}, "run_times": {"this_property": ["Our DFT code, r²SCAN single point with Bader charges (6 atoms, 784 k-points, spin-polarised): 68 s on 4 vCPUs (AMD EPYC)."]}}